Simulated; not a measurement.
{"formula": "La2MnSbO7", "space_group": "Imma", "property": "electronic permittivity and Born charges", "method": {"name": "HSE06 perturbation theory, with the ions held, on the structure from r²SCAN+U (U = 1.7 eV on Mn), in its magnetic order", "program": "dft", "known_error": "In our tests of HSE06 on 15 magnetic insulators, beside four in which it gave no value or didn't finish, the electronic permittivity was typically 6% from the measured one, and no crystal's mean error was much over 10%, except in two compounds of Eu, whose values were 20 and 51% too high."}, "notes": ["The indices and the reflectance, at normal incidence, hold well below the gap and above the vibrations, and the polarisability is by Clausius and Mossotti's relation. A single permittivity is a mean over directions, and the single index and the reflectance follow from the mean electronic permittivity. The principal indices are listed lowest first, and the birefringence is their spread.", "Tensors have x along a and y in the plane of a and b, and a Born tensor is that of the atom at its site's listed position, with a row for each direction of the field. An element's sites are numbered in the structure's order.", "The structure's stability wasn't tested in HSE06.", "The values leave out spin–orbit coupling.", "The remaining notes are on the crystal's structure and ground state.", "In our tests on oxides, the gap in r²SCAN with a U missed measured ones by 0.5 eV on average, and was about as often too wide as too narrow.", "r²SCAN+U can choose the wrong magnetic order, or give one to a crystal that really has none."], "caution": "Some of these results are doubtful; see the notes after them.", "values": {"electronic_permittivity": 4.45, "refractive_index": 2.11, "principal_refractive_indices": [2.036, 2.061, 2.227], "birefringence": 0.19, "reflectance_below_the_gap": 0.127, "electronic_polarisability_Å3_per_formula_unit": 18.9, "electronic_permittivity_tensor": [[4.96, 0, 0], [0, 4.15, 0], [0, 0, 4.25]], "born_charges_e": [{"site": "La1", "mean": 4.08, "tensor": [[3.99, 0, 0], [0, 4.17, 0.38], [0, 0.23, 4.1]]}, {"site": "La2", "mean": 4.12, "tensor": [[4.21, 0, 0.4], [0, 3.84, 0], [0.34, 0, 4.3]]}, {"site": "Mn", "mean": 3.67, "tensor": [[4.49, 0, -1.05], [0, 3.45, 0], [-0.29, 0, 3.07]]}, {"site": "Sb", "mean": 4.99, "tensor": [[5.19, 0, 0], [0, 4.92, -0.51], [0, -0.36, 4.86]]}, {"site": "O1", "mean": -2.81, "tensor": [[-2.82, 0, 0], [0, -2.75, 0], [0, 0, -2.84]]}, {"site": "O2", "mean": -2.4, "tensor": [[-1.85, 0, 0], [0, -3.22, 0], [0, 0, -2.15]]}, {"site": "O3", "mean": -2.48, "tensor": [[-4.02, 0, 0], [0, -1.62, 0], [0, 0, -1.8]]}, {"site": "O4", "mean": -2.29, "tensor": [[-2.3, -0.08, -0.29], [-0.1, -2.2, -0.2], [-0.39, -0.17, -2.38]]}]}, "structure": {"cell": {"a": 7.314, "b": 7.611, "c": 10.661}, "sites": [["La", "4a", 0, 0, 0], ["La", "4c", 0.25, 0.25, 0.25], ["Mn", "4d", 0.25, 0.25, 0.75], ["Sb", "4b", 0, 0, 0.5], ["O", "4e", 0, 0.25, 0.1223], ["O", "4e", 0, 0.25, 0.4304], ["O", "4e", 0, 0.25, 0.822], ["O", "16j", 0.1986, 0.0387, 0.6237]], "relaxed_in": "r²SCAN+U (U = 1.7 eV on Mn)", "starting_structure": "a guess, made by putting other elements into another crystal's structure, and relaxing or resizing it with learned potentials"}, "ground_state": {"method": "r²SCAN+U", "program": "dft", "energy_above_hull_meV_per_atom": 28, "magnetic_order": "ferromagnetic", "kind_of_order_is_decided_in_this_method": false}, "notes_on_the_results": {"notes": ["Where the gap without exact exchange is narrow or closed, as it is here, HSE06's electronic permittivity can be far off.", "The remaining notes are on the crystal's structure and ground state.", "The magnetic order is undecided, since the lowest states are too close to rank with confidence.", "The gap depends on the order: in r²SCAN+U and on the same k-points, another state, with opposed spins and no net moment, has a gap that is 0.33 eV wider."]}, "run_times": {"this_property": ["HSE06 single point (22 atoms, 3×3×3 k-mesh, spin-polarised): 4.1 min on 16 vCPUs (AMD EPYC).", "HSE06 DFPT permittivity and Born charges with their ground state (22 atoms, 3×3×3 k-mesh, further k-points of its own for the field's response, spin-polarised): 4.7 min on 32 vCPUs (AMD EPYC).", "Together these used 3.6 vCPU-hours."]}}